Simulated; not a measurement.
{"formula": "Na3CrCl6", "space_group": "P-31c", "property": "band gap and magnetic moments under pressure", "method": {"name": "r²SCAN+U (U = 1 eV on Cr), from cells of slightly less and more volume with the shape and atoms relaxed, at 0 K", "program": "dft", "known_error": "In our tests of r²SCAN on nine mostly stiff crystals without moments, the gap's dE/d ln V was on average 1.0 eV from the measured one and its dE/dP 7 meV per GPa, though a soft crystal's error per GPa can be many times that, and those tests say nothing of a magnet's slopes."}, "notes": ["The remaining notes are on the crystal's structure and ground state.", "In our tests on five chlorides and bromides, the gap in r²SCAN with a U was up to 1.5 eV too narrow.", "r²SCAN+U can choose the wrong magnetic order, or give one to a crystal that really has none."], "caution": "Some of these results are doubtful; see the notes after them.", "structure": {"cell": {"a": 6.801, "c": 12.055}, "sites": [["Na", "2a", 0, 0, 0.25], ["Na", "4f", "1/3", "2/3", 0.5408], ["Cr", "2c", "1/3", "2/3", 0.25], ["Cl", "12i", 0.0562, 0.379, 0.1344]], "relaxed_in": "r²SCAN+U (U = 1 eV on Cr)", "starting_structure": "a calculated one from the Materials Project"}, "values": {"gap_slope_with_pressure_meV_per_GPa": 5.4, "gap_slope_with_log_volume_eV": -0.12, "least_direct_gap_slope_with_log_volume_eV": -0.16, "log_moment_slope_with_log_volume": 0.06, "hydrostatic_bulk_modulus_GPa": 22.5}, "ground_state": {"method": "r²SCAN+U", "program": "dft", "energy_above_hull_meV_per_atom": 2, "band_gap_eV": 3.08, "magnetic_order": "ferromagnetic", "kind_of_order_is_decided_in_this_method": false}, "notes_on_the_results": {"notes": ["With 2% less and more volume (steps of 0.02 in ln V), and the shape and atoms relaxed, in the same magnetic order, the pressure changes by +0.47 and −0.43 GPa, which is a bulk modulus of 22.5 GPa. Each 1% of volume changes a by 0.32% and c by 0.35%.", "The r²SCAN+U gap changes by +2 meV when squeezed and by −3 meV when stretched, so dE/d ln V is −0.12 eV and dE/dP is 5.4 meV per GPa.", "The least direct gap changes by +3 meV when squeezed and by −3 meV when stretched, so its dE/d ln V is −0.16 eV and its dE/dP is 7.2 meV per GPa.", "The integral of the spin density's size, which is 0.35 μB per atom, changes by −0.13% when squeezed and by +0.13% when stretched, so d ln m/d ln V is 0.06. The net moment doesn't change.", "A slope of under 1 eV in the volume is within the method's error, so even its sign is unsure.", "The remaining notes are on the crystal's structure and ground state.", "The magnetic order is undecided, since the lowest states are too close to rank with confidence.", "The gap depends on the order: in r²SCAN+U and on the same k-points, another state, with opposed spins and no net moment, has a gap that is 0.05 eV wider."]}, "run_times": {"this_property": ["r²SCAN+U relaxation in a fixed cell, 5 runs (20 atoms, 75 k-points, spin-polarised): from 14 s (1 step) to 24 s (4 steps) on 16 vCPUs (AMD EPYC), summing to 98 s.", "r²SCAN+U single point with band energies, 3 runs (20 atoms, 75 k-points, bands at 23 k-points, spin-polarised): 17 to 19 s each on 16 vCPUs (AMD EPYC), summing to 53 s.", "Together these used 40 vCPU-minutes."]}}